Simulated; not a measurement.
{"formula": "La2AlGe", "space_group": "P2_1/m", "property": "electric field gradients and quadrupole couplings", "method": {"name": "r²SCAN", "program": "dft", "known_error": "These runs use the DFT code's usual PAW data, as the ground state did."}, "notes": ["The gradients are for atoms at rest. Vzz is the tensor's principal value of largest size. A coupling is the size of eQVzz/h, for the isotope's tabulated quadrupole moment Q (Stone, IAEA, INDC(NDS)-0833, 2021). A site's number counts its element's sites in the structure's order.", "The gradients are those of the magnetic state, whose order, uneven filling of the orbitals or slight distortion can give a site a gradient or an asymmetry that the structure's symmetry forbids. Where it makes a site's atoms differ, the largest is given. An NQR line leaves out the hyperfine field of that order, which would split it.", "The remaining notes are on the crystal's structure and ground state.", "r²SCAN can give a metal moments that are too large, or that the real one lacks, and can choose the wrong order."], "caution": "Some of these results are doubtful; see the notes after them.", "structure": {"cell": {"a": 6.248, "b": 4.198, "c": 9.061, "beta": 108.02}, "sites": [["La", "2e", 0.2089, 0.25, 0.426], ["La", "2e", 0.7159, 0.25, 0.9314], ["Al", "2e", 0.6505, 0.25, 0.2818], ["Ge", "2e", 0.1462, 0.25, 0.7865]], "relaxed_in": "r²SCAN", "starting_structure": "a calculated one from the Alexandria database"}, "values": {"sites": {"La1": {"Vzz_1e21_V_per_m2": -2.88, "asymmetry": 0.79, "isotope": "139La", "quadrupole_coupling_size_MHz": 14.3, "highest_NQR_line_MHz": 2.86}, "La2": {"Vzz_1e21_V_per_m2": -3.43, "asymmetry": 0.74, "isotope": "139La", "quadrupole_coupling_size_MHz": 17.1, "highest_NQR_line_MHz": 3.45}, "Al": {"Vzz_1e21_V_per_m2": 1.95, "asymmetry": 0.95, "Vzz_axis": "along b", "isotope": "27Al", "quadrupole_coupling_size_MHz": 6.92, "highest_NQR_line_MHz": 1.84}, "Ge": {"Vzz_1e21_V_per_m2": -2.89, "asymmetry": 0.49, "isotope": "73Ge", "quadrupole_coupling_size_MHz": 13.7, "highest_NQR_line_MHz": 2.24}}}, "ground_state": {"method": "r²SCAN", "program": "dft", "energy_above_hull_meV_per_atom": 34, "magnetic_order": "antiferromagnetic"}, "notes_on_the_results": {"notes": ["By Löwdin's projections in the DFT code, Al's p orbital along the axis of Vzz holds 0.63 electrons, and the two across it 0.83 each on average. These counts move charge from anions to cations, so they compare only between sites with like neighbours, and to about 0.03 electron. In our tests such counts followed large changes of a gradient, but not always those of about 10%.", "At La1, La2 and Ge, a coarser mesh of k-points may change the gradient by up to a quarter, or by 0.04 × 10²¹ V/m² where it is small.", "Where the asymmetry is near 1, Vzz's sign and axis say little."]}, "run_times": {"this_property": ["r²SCAN single point with electric field gradients (16 atoms, 400 k-points, spin-polarised): 4.4 min on 16 vCPUs (Intel Xeon).", "r²SCAN single point with electric field gradients on a coarser k-mesh as a check (16 atoms, 192 k-points, spin-polarised): 59 s on 16 vCPUs (Intel Xeon).", "r²SCAN single point, 2 runs (16 atoms, 192 k-points, spin-polarised): 60 to 84 s each on 16 vCPUs (AMD EPYC).", "Together these used 2.1 vCPU-hours."]}}